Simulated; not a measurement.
{"material": "amorphous Nd₀.₆B₀.₄O₁.₀₉N₀.₂₇ on GaN", "family": "amorphous insulators on GaN and silicon carbide", "design": {"channel": "GaN", "host": "Nd", "guest": "B", "share": 0.4, "nitrogen": 0.2}, "what": "one periodic stack of amorphous Nd₀.₆B₀.₄O₁.₀₉N₀.₂₇ and GaN(0001), with two interfaces", "formula": "Ga120Nd29B19H18N134O60", "method": "Quenched from the melt with the learned potential PET-MAD, and partly relaxed in r²SCAN (our DFT code) with the channel's inner planes held. The barriers use this stack's line-up, HSE06 edges for the channel, and dielectric-dependent PBE0 edges for the vibrating glass. The channel is two mirrored halves, whose backs are capped with hydrogen and face each other across a gap.", "check_against_measurements": {"summary": "Barriers for holes were compared with 18 photoemission values from three groups, mostly of simple oxides on GaN. A change of insulator within one group's values was 0.63 eV off, against 1.03 eV for predicting no change, but among the metal oxides alone it was hardly better than predicting no change. Barriers for electrons failed the same check (1.6 eV off, no better than no change), and oxynitrides, the interface's own dipole and the other properties are unchecked.", "properties": {"barrier for holes": {"bar": "missed, with an error in a change of 0.63 eV, where 0.5 was allowed and predicting no change gives 1.03", "least_change_taken_as_resolved": "0.65 eV"}}, "failed": {"barrier for electrons": "an error in a change of 1.63 eV, against a bar of 0.50 and 1.60 for predicting no change"}}, "known_limit": "Against 12 measured cases on GaN and SiC, ten of this method's conduction edges were within about 0.8 eV, as often high as low. MgO's was about 3 eV too low, and that of an oxide of Al and Ti 1.5 eV too high. So a change in the barrier for electrons between insulators was no better than predicting none. Where our DFT code holds a lanthanide's 4f shell in the core, it uses pslibrary's PAW files with an added f projector. That projector was set by agreement with VASP, so a repeat in VASP isn't wholly independent.", "caveats": ["The learned potential treated Nd as La. DFT has Nd with its 4f shell in the core, so the edges leave out any 4f levels.", "By our own rule, a cell is partly crystallised if its cations' strongest Bragg peak is over half a perfect crystal's. Glassy ones have 0.15 to 0.4 of it, and some lie between.", "The hybrid's gaps of these glasses can miss those of real films by about 2 eV either way. Silica's is 9.9 eV against a measured 8.9 (Afanas'ev and Stesmans, 2000), and MgO's barriers on GaN are 2.3 eV for holes and 0.1 for electrons, against a measured 1.2 and 2.8 (Supardan and colleagues, 2019)."], "quench_ps": 13.8, "partly_crystallised": false, "strongest_bragg_peak_of_the_cations": 0.153, "barriers_ev": {"electrons": 1.018, "holes": 1.014}, "r2scan_gap_at_one_k_point_ev": 1.503, "largest_force_left_ev_angstrom": 0.398, "structure_from_learned_potential": {"lattice_angstrom": [[9.567, 5.524, 0.0], [-9.567, 5.524, 0.0], [0.0, 0.0, 48.601]], "sites_fractional": [["Ga", 0.9993, 0.5186, 0.5751], ["Ga", 0.1504, 0.8154, 0.5762], ["Ga", 0.011, 0.0099, 0.5782], ["Ga", 0.1625, 0.3389, 0.5769], ["Ga", 0.328, 0.6649, 0.5771], ["Ga", 0.3384, 0.1575, 0.5785], ["Ga", 0.4926, 0.4892, 0.5785], ["Ga", 0.674, 0.8287, 0.5797], ["Ga", 0.5052, 0.9982, 0.5779], ["Ga", 0.6687, 0.3422, 0.5762], ["Ga", 0.853, 0.6672, 0.5766], ["Ga", 0.8354, 0.169, 0.577], ["N", 0.1723, 0.6667, 0.5606], ["N", 0.3297, 0.9868, 0.5653], ["N", 0.1759, 0.1758, 0.5654], ["N", 0.3329, 0.5005, 0.5647], ["N", 0.5057, 0.829, 0.5658], ["N", 0.4961, 0.3269, 0.5639], ["N", 0.6715, 0.6592, 0.5673], ["N", 0.8368, 0.0015, 0.5659], ["N", 0.6683, 0.1701, 0.5648], ["N", 0.8286, 0.4966, 0.5605], ["N", 0.002, 0.8458, 0.5625], ["N", 0.9978, 0.3417, 0.5646], ["Ga", 0.1677, 0.6669, 0.5221], ["Ga", 0.3327, 0.9978, 0.5245], ["Ga", 0.1684, 0.1678, 0.5244], ["Ga", 0.3334, 0.5004, 0.5241], ["Ga", 0.5007, 0.8325, 0.5247], ["Ga", 0.4994, 0.3325, 0.5239], ["Ga", 0.6675, 0.6653, 0.5251], ["Ga", 0.8338, 0.9995, 0.5246], ["Ga", 0.667, 0.1677, 0.5241], ["Ga", 0.8326, 0.4994, 0.522], ["Ga", 0.0003, 0.8351, 0.5231], ["Ga", 0.9997, 0.335, 0.5239], ["N", 0.0, 0.5, 0.5107], ["N", 0.1667, 0.8333, 0.5107], ["N", 0.0, 0.0, 0.5107], ["N", 0.1667, 0.3333, 0.5107], ["N", 0.3333, 0.6667, 0.5107], ["N", 0.3333, 0.1667, 0.5107], ["N", 0.5, 0.5, 0.5107], ["N", 0.6667, 0.8333, 0.5107], ["N", 0.5, 0.0, 0.5107], ["N", 0.6667, 0.3333, 0.5107], ["N", 0.8333, 0.6667, 0.5107], ["N", 0.8333, 0.1667, 0.5107], ["Ga", 0.0, 0.5, 0.4704], ["Ga", 0.1667, 0.8333, 0.4704], ["Ga", 0.0, 0.0, 0.4704], ["Ga", 0.1667, 0.3333, 0.4704], ["Ga", 0.3333, 0.6667, 0.4704], ["Ga", 0.3333, 0.1667, 0.4704], ["Ga", 0.5, 0.5, 0.4704], ["Ga", 0.6667, 0.8333, 0.4704], ["Ga", 0.5, 0.0, 0.4704], ["Ga", 0.6667, 0.3333, 0.4704], ["Ga", 0.8333, 0.6667, 0.4704], ["Ga", 0.8333, 0.1667, 0.4704], ["N", 0.1667, 0.6667, 0.4573], ["N", 0.3333, 1.0, 0.4573], ["N", 0.1667, 0.1667, 0.4573], ["N", 0.3333, 0.5, 0.4573], ["N", 0.5, 0.8333, 0.4573], ["N", 0.5, 0.3333, 0.4573], ["N", 0.6667, 0.6667, 0.4573], ["N", 0.8333, 1.0, 0.4573], ["N", 0.6667, 0.1667, 0.4573], ["N", 0.8333, 0.5, 0.4573], ["N", 0.0, 0.8333, 0.4573], ["N", 1.0, 0.3333, 0.4573], ["Ga", 0.1667, 0.6667, 0.417], ["Ga", 0.3333, 1.0, 0.417], ["Ga", 0.1667, 0.1667, 0.417], ["Ga", 0.3333, 0.5, 0.417], ["Ga", 0.5, 0.8333, 0.417], ["Ga", 0.5, 0.3333, 0.417], ["Ga", 0.6667, 0.6667, 0.417], ["Ga", 0.8333, 1.0, 0.417], ["Ga", 0.6667, 0.1667, 0.417], ["Ga", 0.8333, 0.5, 0.417], ["Ga", 0.0, 0.8333, 0.417], ["Ga", 1.0, 0.3333, 0.417], ["N", 0.0, 0.5, 0.4038], ["N", 0.1667, 0.8333, 0.4038], ["N", 0.0, 0.0, 0.4038], ["N", 0.1667, 0.3333, 0.4038], ["N", 0.3333, 0.6667, 0.4038], ["N", 0.3333, 0.1667, 0.4038], ["N", 0.5, 0.5, 0.4038], ["N", 0.6667, 0.8333, 0.4038], ["N", 0.5, 0.0, 0.4038], ["N", 0.6667, 0.3333, 0.4038], ["N", 0.8333, 0.6667, 0.4038], ["N", 0.8333, 0.1667, 0.4038], ["Ga", 0.0, 0.5, 0.3636], ["Ga", 0.1667, 0.8333, 0.3636], ["Ga", 0.0, 0.0, 0.3636], ["Ga", 0.1667, 0.3333, 0.3636], ["Ga", 0.3333, 0.6667, 0.3636], ["Ga", 0.3333, 0.1667, 0.3636], ["Ga", 0.5, 0.5, 0.3636], ["Ga", 0.6667, 0.8333, 0.3636], ["Ga", 0.5, 0.0, 0.3636], ["Ga", 0.6667, 0.3333, 0.3636], ["Ga", 0.8333, 0.6667, 0.3636], ["Ga", 0.8333, 0.1667, 0.3636], ["N", 0.1667, 0.6667, 0.3504], ["N", 0.3333, 1.0, 0.3504], ["N", 0.1667, 0.1667, 0.3504], ["N", 0.3333, 0.5, 0.3504], ["N", 0.5, 0.8333, 0.3504], ["N", 0.5, 0.3333, 0.3504], ["N", 0.6667, 0.6667, 0.3504], ["N", 0.8333, 1.0, 0.3504], ["N", 0.6667, 0.1667, 0.3504], ["N", 0.8333, 0.5, 0.3504], ["N", 0.0, 0.8333, 0.3504], ["N", 1.0, 0.3333, 0.3504], ["H", 0.3333, 1.0, 0.3294], ["H", 0.1667, 0.1667, 0.3294], ["H", 0.3333, 0.5, 0.3294], ["H", 0.5, 0.8333, 0.3294], ["H", 0.6667, 0.6667, 0.3294], ["H", 0.6667, 0.1667, 0.3294], ["H", 0.8333, 0.5, 0.3294], ["H", 0.0, 0.8333, 0.3294], ["H", 1.0, 0.3333, 0.3294], ["Ga", 0.011, 0.5045, 0.9986], ["Ga", 0.1709, 0.8404, 0.0009], ["Ga", 0.0064, 0.0216, 0.9995], ["Ga", 0.1545, 0.3115, 0.0008], ["Ga", 0.3359, 0.665, 0.0006], ["Ga", 0.3405, 0.1622, 0.9996], ["Ga", 0.4985, 0.4962, 0.002], ["Ga", 0.6734, 0.8378, 0.9998], ["Ga", 0.5061, 0.9956, 0.0], ["Ga", 0.6703, 0.3337, 0.0015], ["Ga", 0.8293, 0.6664, 0.9979], ["Ga", 0.8347, 0.1695, 0.9991], ["N", 0.17, 0.6716, 0.0125], ["N", 0.3408, 0.9979, 0.0138], ["N", 0.18, 0.1643, 0.0159], ["N", 0.326, 0.4896, 0.012], ["N", 0.5011, 0.8274, 0.0139], ["N", 0.5022, 0.331, 0.0139], ["N", 0.6659, 0.6666, 0.0134], ["N", 0.8368, 0.0055, 0.0145], ["N", 0.6698, 0.169, 0.0138], ["N", 0.8421, 0.5037, 0.0117], ["N", 0.9978, 0.8395, 0.0103], ["N", 0.0012, 0.3367, 0.0128], ["Ga", 0.167, 0.6672, 0.0533], ["Ga", 0.3349, 0.0004, 0.0536], ["Ga", 0.1684, 0.166, 0.0545], ["Ga", 0.3321, 0.4981, 0.0532], ["Ga", 0.5005, 0.8328, 0.0535], ["Ga", 0.4995, 0.3321, 0.0538], ["Ga", 0.6671, 0.6676, 0.0534], ["Ga", 0.8338, 0.0008, 0.0537], ["Ga", 0.6674, 0.1668, 0.0535], ["Ga", 0.835, 0.5009, 0.0528], ["Ga", 0.9989, 0.8346, 0.0523], ["Ga", 0.9995, 0.3335, 0.0532], ["N", 0.0, 0.5, 0.0666], ["N", 0.1667, 0.8333, 0.0666], ["N", 0.0, 0.0, 0.0666], ["N", 0.1667, 0.3333, 0.0666], ["N", 0.3333, 0.6667, 0.0666], ["N", 0.3333, 0.1667, 0.0666], ["N", 0.5, 0.5, 0.0666], ["N", 0.6667, 0.8333, 0.0666], ["N", 0.5, 0.0, 0.0666], ["N", 0.6667, 0.3333, 0.0666], ["N", 0.8333, 0.6667, 0.0666], ["N", 0.8333, 0.1667, 0.0666], ["Ga", 0.0, 0.5, 0.1069], ["Ga", 0.1667, 0.8333, 0.1069], ["Ga", 0.0, 0.0, 0.1069], ["Ga", 0.1667, 0.3333, 0.1069], ["Ga", 0.3333, 0.6667, 0.1069], ["Ga", 0.3333, 0.1667, 0.1069], ["Ga", 0.5, 0.5, 0.1069], ["Ga", 0.6667, 0.8333, 0.1069], ["Ga", 0.5, 0.0, 0.1069], ["Ga", 0.6667, 0.3333, 0.1069], ["Ga", 0.8333, 0.6667, 0.1069], ["Ga", 0.8333, 0.1667, 0.1069], ["N", 0.1667, 0.6667, 0.12], ["N", 0.3333, 1.0, 0.12], ["N", 0.1667, 0.1667, 0.12], ["N", 0.3333, 0.5, 0.12], ["N", 0.5, 0.8333, 0.12], ["N", 0.5, 0.3333, 0.12], ["N", 0.6667, 0.6667, 0.12], ["N", 0.8333, 1.0, 0.12], ["N", 0.6667, 0.1667, 0.12], ["N", 0.8333, 0.5, 0.12], ["N", 0.0, 0.8333, 0.12], ["N", 1.0, 0.3333, 0.12], ["Ga", 0.1667, 0.6667, 0.1603], ["Ga", 0.3333, 1.0, 0.1603], ["Ga", 0.1667, 0.1667, 0.1603], ["Ga", 0.3333, 0.5, 0.1603], ["Ga", 0.5, 0.8333, 0.1603], ["Ga", 0.5, 0.3333, 0.1603], ["Ga", 0.6667, 0.6667, 0.1603], ["Ga", 0.8333, 1.0, 0.1603], ["Ga", 0.6667, 0.1667, 0.1603], ["Ga", 0.8333, 0.5, 0.1603], ["Ga", 0.0, 0.8333, 0.1603], ["Ga", 1.0, 0.3333, 0.1603], ["N", 0.0, 0.5, 0.1735], ["N", 0.1667, 0.8333, 0.1735], ["N", 0.0, 0.0, 0.1735], ["N", 0.1667, 0.3333, 0.1735], ["N", 0.3333, 0.6667, 0.1735], ["N", 0.3333, 0.1667, 0.1735], ["N", 0.5, 0.5, 0.1735], ["N", 0.6667, 0.8333, 0.1735], ["N", 0.5, 0.0, 0.1735], ["N", 0.6667, 0.3333, 0.1735], ["N", 0.8333, 0.6667, 0.1735], ["N", 0.8333, 0.1667, 0.1735], ["Ga", 0.0, 0.5, 0.2138], ["Ga", 0.1667, 0.8333, 0.2138], ["Ga", 0.0, 0.0, 0.2138], ["Ga", 0.1667, 0.3333, 0.2138], ["Ga", 0.3333, 0.6667, 0.2138], ["Ga", 0.3333, 0.1667, 0.2138], ["Ga", 0.5, 0.5, 0.2138], ["Ga", 0.6667, 0.8333, 0.2138], ["Ga", 0.5, 0.0, 0.2138], ["Ga", 0.6667, 0.3333, 0.2138], ["Ga", 0.8333, 0.6667, 0.2138], ["Ga", 0.8333, 0.1667, 0.2138], ["N", 0.1667, 0.6667, 0.2269], ["N", 0.3333, 1.0, 0.2269], ["N", 0.1667, 0.1667, 0.2269], ["N", 0.3333, 0.5, 0.2269], ["N", 0.5, 0.8333, 0.2269], ["N", 0.5, 0.3333, 0.2269], ["N", 0.6667, 0.6667, 0.2269], ["N", 0.8333, 1.0, 0.2269], ["N", 0.6667, 0.1667, 0.2269], ["N", 0.8333, 0.5, 0.2269], ["N", 0.0, 0.8333, 0.2269], ["N", 1.0, 0.3333, 0.2269], ["H", 0.3333, 1.0, 0.2479], ["H", 0.1667, 0.1667, 0.2479], ["H", 0.3333, 0.5, 0.2479], ["H", 0.5, 0.8333, 0.2479], ["H", 0.6667, 0.6667, 0.2479], ["H", 0.6667, 0.1667, 0.2479], ["H", 0.8333, 0.5, 0.2479], ["H", 0.0, 0.8333, 0.2479], ["H", 1.0, 0.3333, 0.2479], ["O", 0.9046, 0.7343, 0.6549], ["Nd", 0.9258, 0.2669, 0.8366], ["O", 0.3098, 0.1209, 0.7609], ["B", 0.1084, 0.7306, 0.7743], ["N", 0.2909, 0.9633, 0.8627], ["N", 0.8211, 0.1477, 0.9587], ["Nd", 0.4738, 0.8036, 0.6398], ["B", 0.6904, 0.0075, 0.9599], ["N", 0.2897, 0.9032, 0.647], ["Nd", 0.0828, 0.5712, 0.7235], ["Nd", 0.3166, 0.9258, 0.695], ["N", 0.7796, 0.618, 0.9593], ["B", 0.6538, 0.485, 0.9609], ["B", 0.9832, 0.1695, 0.6934], ["N", 0.0608, 0.1722, 0.9698], ["Nd", 0.7862, 0.4478, 0.7776], ["O", 0.5237, 0.4821, 0.9635], ["B", 0.2136, 0.9992, 0.9505], ["Nd", 0.8409, 0.7643, 0.7354], ["Nd", 0.6028, 0.8777, 0.8531], ["N", 0.9994, 0.6659, 0.6011], ["O", 0.051, 0.7383, 0.6921], ["O", 0.676, 0.6181, 0.7026], ["B", 0.9701, 0.7882, 0.6797], ["O", 0.6792, 0.7405, 0.8294], ["B", 0.38, 0.9538, 0.8792], ["O", 0.1194, 0.5439, 0.8201], ["N", 0.2151, 0.7151, 0.761], ["O", 0.0501, 0.0375, 0.6164], ["Nd", 0.9685, 0.3893, 0.9106], ["O", 0.2845, 0.6657, 0.6143], ["Nd", 0.0121, 0.0201, 0.8835], ["O", 0.1724, 0.8683, 0.9624], ["B", 0.6399, 0.49, 0.715], ["O", 0.4714, 0.9643, 0.735], ["O", 0.3436, 0.1677, 0.6871], ["O", 0.7451, 0.2094, 0.7949], ["O", 0.9669, 0.8359, 0.8525], ["O", 0.9585, 0.8939, 0.6918], ["O", 0.8473, 0.1167, 0.6807], ["O", 0.5591, 0.9771, 0.8062], ["O", 0.656, 0.1542, 0.8403], ["O", 0.8356, 0.786, 0.9056], ["O", 0.8482, 0.0485, 0.857], ["O", 0.5562, 0.6972, 0.8834], ["Nd", 0.5261, 0.5153, 0.804], ["Nd", 0.3719, 0.9573, 0.7788], ["B", 0.5774, 0.938, 0.731], ["O", 0.5857, 0.8231, 0.7356], ["Nd", 0.6199, 0.7045, 0.9322], ["O", 0.1416, 0.9946, 0.9266], ["Nd", 0.0954, 0.7176, 0.8495], ["O", 0.5578, 0.0144, 0.6146], ["B", 0.3217, 0.0122, 0.6308], ["O", 0.6012, 0.0095, 0.6762], ["O", 0.8676, 0.1867, 0.6164], ["O", 0.0261, 0.2416, 0.7977], ["O", 0.3098, 0.6901, 0.8506], ["O", 0.6943, 0.3926, 0.6135], ["O", 0.9984, 0.1826, 0.7209], ["O", 0.9874, 0.6019, 0.8933], ["B", 0.4723, 0.2936, 0.6893], ["Nd", 0.1817, 0.4554, 0.7782], ["O", 0.3264, 0.5288, 0.8212], ["O", 0.741, 0.4816, 0.7297], ["Nd", 0.7386, 0.6334, 0.8654], ["O", 0.567, 0.332, 0.6678], ["N", 0.4917, 0.3822, 0.7126], ["O", 0.688, 0.8144, 0.6186], ["O", 0.2976, 0.711, 0.6916], ["B", 0.2032, 0.549, 0.9495], ["O", 0.962, 0.4027, 0.7578], ["Nd", 0.0899, 0.6489, 0.6415], ["O", 0.2378, 0.4614, 0.7301], ["Nd", 0.6723, 0.2183, 0.6393], ["N", 0.3277, 0.13, 0.9602], ["N", 0.5583, 0.0045, 0.9631], ["O", 0.2065, 0.481, 0.9256], ["Nd", 0.4464, 0.6202, 0.7076], ["N", 0.4738, 0.2538, 0.7999], ["O", 0.3247, 0.6324, 0.9628], ["B", 0.9886, 0.3092, 0.6254], ["N", 0.7005, 0.8823, 0.9619], ["O", 0.706, 0.0572, 0.7207], ["O", 0.9896, 0.1751, 0.9224], ["O", 0.5009, 0.4462, 0.9097], ["O", 0.2378, 0.238, 0.8855], ["Nd", 0.3349, 0.4773, 0.8738], ["O", 0.0683, 0.5203, 0.9585], ["B", 0.3759, 0.2375, 0.7788], ["Nd", 0.2634, 0.2573, 0.6392], ["Nd", 0.9796, 0.7301, 0.9303], ["O", 0.135, 0.8132, 0.7982], ["O", 0.9003, 0.9428, 0.7664], ["O", 0.5032, 0.6335, 0.6628], ["Nd", 0.8663, 0.1311, 0.7628], ["O", 0.9695, 0.3932, 0.643], ["O", 0.3382, 0.3415, 0.7731], ["Nd", 0.2468, 0.2661, 0.9335], ["O", 0.0867, 0.1938, 0.6756], ["O", 0.9766, 0.68, 0.762], ["Nd", 0.4743, 0.2169, 0.8485], ["O", 0.4494, 0.4476, 0.6157], ["N", 0.3579, 0.1318, 0.6174], ["Nd", 0.6459, 0.5584, 0.6438], ["O", 0.4786, 0.9606, 0.8945], ["O", 0.1197, 0.3356, 0.616], ["N", 0.6338, 0.3205, 0.8933], ["O", 0.0716, 0.3833, 0.8724], ["O", 0.7115, 0.6283, 0.7749], ["O", 0.6521, 0.3571, 0.9623], ["B", 0.5681, 0.385, 0.9015], ["Nd", 0.2466, 0.2415, 0.7265], ["B", 0.6477, 0.1148, 0.8131], ["O", 0.5076, 0.4421, 0.8499], ["B", 0.7146, 0.0604, 0.6925], ["O", 0.8338, 0.5739, 0.823], ["Nd", 0.8929, 0.8077, 0.8048], ["B", 0.9534, 0.1595, 0.9502], ["Nd", 0.8852, 0.957, 0.6461], ["Nd", 0.5264, 0.1374, 0.9345], ["B", 0.2526, 0.5926, 0.8303]]}, "structure_after_r2scan": {"lattice_angstrom": [[9.567, 5.524, 0.0], [-9.567, 5.524, 0.0], [0.0, 0.0, 48.601]], "sites_fractional": [["Ga", 0.9979, 0.5188, 0.5754], ["Ga", 0.1488, 0.8153, 0.5768], ["Ga", 0.0028, 0.0059, 0.579], ["Ga", 0.1595, 0.3388, 0.5769], ["Ga", 0.3268, 0.6649, 0.5777], ["Ga", 0.3337, 0.1551, 0.5788], ["Ga", 0.4881, 0.4864, 0.5812], ["Ga", 0.6709, 0.8314, 0.5794], ["Ga", 0.503, 0.9986, 0.578], ["Ga", 0.6652, 0.3405, 0.5777], ["Ga", 0.8505, 0.6662, 0.5779], ["Ga", 0.833, 0.1706, 0.5765], ["N", 0.1712, 0.6667, 0.5609], ["N", 0.3281, 0.9867, 0.5652], ["N", 0.1702, 0.173, 0.5663], ["N", 0.3319, 0.5, 0.5654], ["N", 0.5024, 0.8296, 0.5656], ["N", 0.4929, 0.3266, 0.5649], ["N", 0.6678, 0.6583, 0.5683], ["N", 0.8343, 0.0029, 0.5653], ["N", 0.6655, 0.1703, 0.5647], ["N", 0.8254, 0.4957, 0.5614], ["N", 0.999, 0.8441, 0.563], ["N", 0.9966, 0.3424, 0.5642], ["Ga", 0.1678, 0.667, 0.5224], ["Ga", 0.3324, 0.9975, 0.5246], ["Ga", 0.1675, 0.1672, 0.5249], ["Ga", 0.3338, 0.5005, 0.5247], ["Ga", 0.5002, 0.8327, 0.5248], ["Ga", 0.4992, 0.3328, 0.5247], ["Ga", 0.6669, 0.6645, 0.5258], ["Ga", 0.8337, 0.9998, 0.5245], ["Ga", 0.6664, 0.1679, 0.5243], ["Ga", 0.832, 0.4992, 0.5226], ["Ga", 0.9998, 0.8349, 0.5235], ["Ga", 0.9997, 0.3353, 0.5238], ["N", 0.0, 0.5, 0.5107], ["N", 0.1667, 0.8333, 0.5107], ["N", 0.0, 0.0, 0.5107], ["N", 0.1667, 0.3333, 0.5107], ["N", 0.3333, 0.6667, 0.5107], ["N", 0.3333, 0.1667, 0.5107], ["N", 0.5, 0.5, 0.5107], ["N", 0.6667, 0.8333, 0.5107], ["N", 0.5, 0.0, 0.5107], ["N", 0.6667, 0.3333, 0.5107], ["N", 0.8333, 0.6667, 0.5107], ["N", 0.8333, 0.1667, 0.5107], ["Ga", 0.0, 0.5, 0.4704], ["Ga", 0.1667, 0.8333, 0.4704], ["Ga", 0.0, 0.0, 0.4704], ["Ga", 0.1667, 0.3333, 0.4704], ["Ga", 0.3333, 0.6667, 0.4704], ["Ga", 0.3333, 0.1667, 0.4704], ["Ga", 0.5, 0.5, 0.4704], ["Ga", 0.6667, 0.8333, 0.4704], ["Ga", 0.5, 0.0, 0.4704], ["Ga", 0.6667, 0.3333, 0.4704], ["Ga", 0.8333, 0.6667, 0.4704], ["Ga", 0.8333, 0.1667, 0.4704], ["N", 0.1667, 0.6667, 0.4573], ["N", 0.3333, 1.0, 0.4573], ["N", 0.1667, 0.1667, 0.4573], ["N", 0.3333, 0.5, 0.4573], ["N", 0.5, 0.8333, 0.4573], ["N", 0.5, 0.3333, 0.4573], ["N", 0.6667, 0.6667, 0.4573], ["N", 0.8333, 1.0, 0.4573], ["N", 0.6667, 0.1667, 0.4573], ["N", 0.8333, 0.5, 0.4573], ["N", 0.0, 0.8333, 0.4573], ["N", 1.0, 0.3333, 0.4573], ["Ga", 0.1667, 0.6667, 0.417], ["Ga", 0.3333, 1.0, 0.417], ["Ga", 0.1667, 0.1667, 0.417], ["Ga", 0.3333, 0.5, 0.417], ["Ga", 0.5, 0.8333, 0.417], ["Ga", 0.5, 0.3333, 0.417], ["Ga", 0.6667, 0.6667, 0.417], ["Ga", 0.8333, 1.0, 0.417], ["Ga", 0.6667, 0.1667, 0.417], ["Ga", 0.8333, 0.5, 0.417], ["Ga", 0.0, 0.8333, 0.417], ["Ga", 1.0, 0.3333, 0.417], ["N", 0.0, 0.5, 0.4038], ["N", 0.1667, 0.8333, 0.4038], ["N", 0.0, 0.0, 0.4038], ["N", 0.1667, 0.3333, 0.4038], ["N", 0.3333, 0.6667, 0.4038], ["N", 0.3333, 0.1667, 0.4038], ["N", 0.5, 0.5, 0.4038], ["N", 0.6667, 0.8333, 0.4038], ["N", 0.5, 0.0, 0.4038], ["N", 0.6667, 0.3333, 0.4038], ["N", 0.8333, 0.6667, 0.4038], ["N", 0.8333, 0.1667, 0.4038], ["Ga", 0.0, 0.5, 0.3636], ["Ga", 0.1667, 0.8333, 0.3636], ["Ga", 0.0, 0.0, 0.3636], ["Ga", 0.1667, 0.3333, 0.3636], ["Ga", 0.3333, 0.6667, 0.3636], ["Ga", 0.3333, 0.1667, 0.3636], ["Ga", 0.5, 0.5, 0.3636], ["Ga", 0.6667, 0.8333, 0.3636], ["Ga", 0.5, 0.0, 0.3636], ["Ga", 0.6667, 0.3333, 0.3636], ["Ga", 0.8333, 0.6667, 0.3636], ["Ga", 0.8333, 0.1667, 0.3636], ["N", 0.1667, 0.6667, 0.3504], ["N", 0.3333, 1.0, 0.3504], ["N", 0.1667, 0.1667, 0.3504], ["N", 0.3333, 0.5, 0.3504], ["N", 0.5, 0.8333, 0.3504], ["N", 0.5, 0.3333, 0.3504], ["N", 0.6667, 0.6667, 0.3504], ["N", 0.8333, 1.0, 0.3504], ["N", 0.6667, 0.1667, 0.3504], ["N", 0.8333, 0.5, 0.3504], ["N", 0.0, 0.8333, 0.3504], ["N", 1.0, 0.3333, 0.3504], ["H", 0.3333, 1.0, 0.3294], ["H", 0.1667, 0.1667, 0.3294], ["H", 0.3333, 0.5, 0.3294], ["H", 0.5, 0.8333, 0.3294], ["H", 0.6667, 0.6667, 0.3294], ["H", 0.6667, 0.1667, 0.3294], ["H", 0.8333, 0.5, 0.3294], ["H", 0.0, 0.8333, 0.3294], ["H", 1.0, 0.3333, 0.3294], ["Ga", 0.0096, 0.5039, 0.998], ["Ga", 0.1683, 0.8409, 0.0], ["Ga", 0.0044, 0.0227, 0.999], ["Ga", 0.1524, 0.3119, 1.0], ["Ga", 0.3349, 0.6651, 0.9995], ["Ga", 0.3375, 0.1627, 0.9983], ["Ga", 0.4988, 0.4974, 0.0014], ["Ga", 0.6705, 0.8378, 0.9989], ["Ga", 0.5025, 0.996, 0.9992], ["Ga", 0.6692, 0.3335, 0.0013], ["Ga", 0.8303, 0.6677, 0.9975], ["Ga", 0.8314, 0.1692, 0.9989], ["N", 0.1691, 0.6721, 0.0117], ["N", 0.3379, 0.9989, 0.013], ["N", 0.178, 0.1651, 0.0153], ["N", 0.3256, 0.4902, 0.0114], ["N", 0.4989, 0.828, 0.0134], ["N", 0.5005, 0.331, 0.0133], ["N", 0.6659, 0.6678, 0.0129], ["N", 0.8342, 0.0052, 0.014], ["N", 0.6673, 0.1686, 0.0137], ["N", 0.8411, 0.5037, 0.0116], ["N", 0.9967, 0.8403, 0.0103], ["N", 0.9992, 0.3361, 0.0126], ["Ga", 0.1669, 0.6675, 0.0528], ["Ga", 0.3347, 0.0006, 0.0531], ["Ga", 0.1685, 0.1661, 0.0542], ["Ga", 0.3318, 0.4981, 0.0528], ["Ga", 0.5002, 0.8329, 0.0531], ["Ga", 0.499, 0.3318, 0.0534], ["Ga", 0.6672, 0.668, 0.0531], ["Ga", 0.8335, 0.0006, 0.0534], ["Ga", 0.667, 0.1667, 0.0534], ["Ga", 0.8351, 0.5009, 0.0526], ["Ga", 0.9987, 0.8348, 0.0521], ["Ga", 0.9992, 0.3335, 0.0531], ["N", 0.0, 0.5, 0.0666], ["N", 0.1667, 0.8333, 0.0666], ["N", 0.0, 0.0, 0.0666], ["N", 0.1667, 0.3333, 0.0666], ["N", 0.3333, 0.6667, 0.0666], ["N", 0.3333, 0.1667, 0.0666], ["N", 0.5, 0.5, 0.0666], ["N", 0.6667, 0.8333, 0.0666], ["N", 0.5, 0.0, 0.0666], ["N", 0.6667, 0.3333, 0.0666], ["N", 0.8333, 0.6667, 0.0666], ["N", 0.8333, 0.1667, 0.0666], ["Ga", 0.0, 0.5, 0.1069], ["Ga", 0.1667, 0.8333, 0.1069], ["Ga", 0.0, 0.0, 0.1069], ["Ga", 0.1667, 0.3333, 0.1069], ["Ga", 0.3333, 0.6667, 0.1069], ["Ga", 0.3333, 0.1667, 0.1069], ["Ga", 0.5, 0.5, 0.1069], ["Ga", 0.6667, 0.8333, 0.1069], ["Ga", 0.5, 0.0, 0.1069], ["Ga", 0.6667, 0.3333, 0.1069], ["Ga", 0.8333, 0.6667, 0.1069], ["Ga", 0.8333, 0.1667, 0.1069], ["N", 0.1667, 0.6667, 0.12], ["N", 0.3333, 1.0, 0.12], ["N", 0.1667, 0.1667, 0.12], ["N", 0.3333, 0.5, 0.12], ["N", 0.5, 0.8333, 0.12], ["N", 0.5, 0.3333, 0.12], ["N", 0.6667, 0.6667, 0.12], ["N", 0.8333, 1.0, 0.12], ["N", 0.6667, 0.1667, 0.12], ["N", 0.8333, 0.5, 0.12], ["N", 0.0, 0.8333, 0.12], ["N", 1.0, 0.3333, 0.12], ["Ga", 0.1667, 0.6667, 0.1603], ["Ga", 0.3333, 1.0, 0.1603], ["Ga", 0.1667, 0.1667, 0.1603], ["Ga", 0.3333, 0.5, 0.1603], ["Ga", 0.5, 0.8333, 0.1603], ["Ga", 0.5, 0.3333, 0.1603], ["Ga", 0.6667, 0.6667, 0.1603], ["Ga", 0.8333, 1.0, 0.1603], ["Ga", 0.6667, 0.1667, 0.1603], ["Ga", 0.8333, 0.5, 0.1603], ["Ga", 0.0, 0.8333, 0.1603], ["Ga", 1.0, 0.3333, 0.1603], ["N", 0.0, 0.5, 0.1735], ["N", 0.1667, 0.8333, 0.1735], ["N", 0.0, 0.0, 0.1735], ["N", 0.1667, 0.3333, 0.1735], ["N", 0.3333, 0.6667, 0.1735], ["N", 0.3333, 0.1667, 0.1735], ["N", 0.5, 0.5, 0.1735], ["N", 0.6667, 0.8333, 0.1735], ["N", 0.5, 0.0, 0.1735], ["N", 0.6667, 0.3333, 0.1735], ["N", 0.8333, 0.6667, 0.1735], ["N", 0.8333, 0.1667, 0.1735], ["Ga", 0.0, 0.5, 0.2138], ["Ga", 0.1667, 0.8333, 0.2138], ["Ga", 0.0, 0.0, 0.2138], ["Ga", 0.1667, 0.3333, 0.2138], ["Ga", 0.3333, 0.6667, 0.2138], ["Ga", 0.3333, 0.1667, 0.2138], ["Ga", 0.5, 0.5, 0.2138], ["Ga", 0.6667, 0.8333, 0.2138], ["Ga", 0.5, 0.0, 0.2138], ["Ga", 0.6667, 0.3333, 0.2138], ["Ga", 0.8333, 0.6667, 0.2138], ["Ga", 0.8333, 0.1667, 0.2138], ["N", 0.1667, 0.6667, 0.2269], ["N", 0.3333, 1.0, 0.2269], ["N", 0.1667, 0.1667, 0.2269], ["N", 0.3333, 0.5, 0.2269], ["N", 0.5, 0.8333, 0.2269], ["N", 0.5, 0.3333, 0.2269], ["N", 0.6667, 0.6667, 0.2269], ["N", 0.8333, 1.0, 0.2269], ["N", 0.6667, 0.1667, 0.2269], ["N", 0.8333, 0.5, 0.2269], ["N", 0.0, 0.8333, 0.2269], ["N", 1.0, 0.3333, 0.2269], ["H", 0.3333, 1.0, 0.2479], ["H", 0.1667, 0.1667, 0.2479], ["H", 0.3333, 0.5, 0.2479], ["H", 0.5, 0.8333, 0.2479], ["H", 0.6667, 0.6667, 0.2479], ["H", 0.6667, 0.1667, 0.2479], ["H", 0.8333, 0.5, 0.2479], ["H", 0.0, 0.8333, 0.2479], ["H", 1.0, 0.3333, 0.2479], ["O", 0.8649, 0.6935, 0.6579], ["Nd", 0.8984, 0.2549, 0.8369], ["O", 0.3004, 0.1349, 0.7608], ["B", 0.0747, 0.74, 0.7722], ["N", 0.288, 0.9753, 0.8608], ["N", 0.8146, 0.1467, 0.9588], ["Nd", 0.4734, 0.8075, 0.6407], ["B", 0.6806, 0.0082, 0.9591], ["N", 0.2844, 0.8954, 0.6473], ["Nd", 0.0799, 0.5681, 0.7223], ["Nd", 0.3062, 0.9121, 0.6949], ["N", 0.787, 0.6204, 0.9586], ["B", 0.6598, 0.4886, 0.9605], ["B", 0.9608, 0.1358, 0.6932], ["N", 0.0561, 0.1742, 0.969], ["Nd", 0.7496, 0.4452, 0.775], ["O", 0.5334, 0.4911, 0.9631], ["B", 0.206, 1.0, 0.9493], ["Nd", 0.8002, 0.792, 0.7387], ["Nd", 0.5809, 0.8724, 0.854], ["N", 0.0003, 0.6662, 0.6018], ["O", 0.0427, 0.7126, 0.6891], ["O", 0.6477, 0.6027, 0.7135], ["B", 0.9435, 0.7504, 0.6819], ["O", 0.6588, 0.7462, 0.8302], ["B", 0.377, 0.9712, 0.8783], ["O", 0.1277, 0.5837, 0.8191], ["N", 0.1814, 0.7291, 0.7574], ["O", 0.0219, 0.022, 0.6177], ["Nd", 0.9737, 0.4019, 0.9101], ["O", 0.2869, 0.6632, 0.6151], ["Nd", 0.9883, 0.0162, 0.8827], ["O", 0.1602, 0.8693, 0.9616], ["B", 0.5829, 0.4601, 0.7171], ["O", 0.4533, 0.9481, 0.7363], ["O", 0.317, 0.1371, 0.6901], ["O", 0.7167, 0.2024, 0.7923], ["O", 0.9502, 0.8291, 0.8512], ["O", 0.9309, 0.851, 0.6956], ["O", 0.8214, 0.0809, 0.6812], ["O", 0.5195, 0.9801, 0.8071], ["O", 0.6445, 0.166, 0.8388], ["O", 0.8275, 0.7883, 0.9048], ["O", 0.8263, 0.0461, 0.8579], ["O", 0.5467, 0.7012, 0.885], ["Nd", 0.5147, 0.5197, 0.8058], ["Nd", 0.3437, 0.9589, 0.7775], ["B", 0.5612, 0.9265, 0.7319], ["O", 0.5704, 0.8097, 0.7343], ["Nd", 0.6185, 0.7004, 0.9321], ["O", 0.1319, 0.995, 0.9254], ["Nd", 0.1017, 0.7392, 0.8506], ["O", 0.5497, 0.0163, 0.6151], ["B", 0.3092, 0.0027, 0.6311], ["O", 0.5793, 0.0046, 0.678], ["O", 0.8598, 0.2024, 0.615], ["O", 0.0136, 0.2625, 0.798], ["O", 0.3108, 0.6991, 0.8526], ["O", 0.6809, 0.3804, 0.6155], ["O", 0.9827, 0.1567, 0.7205], ["O", 0.999, 0.6168, 0.8933], ["B", 0.4391, 0.2634, 0.6869], ["Nd", 0.1669, 0.4687, 0.7796], ["O", 0.3165, 0.539, 0.8207], ["O", 0.6316, 0.3958, 0.7337], ["Nd", 0.7172, 0.6363, 0.8647], ["O", 0.5471, 0.2849, 0.6696], ["N", 0.4477, 0.3864, 0.7005], ["O", 0.6817, 0.8331, 0.6175], ["O", 0.2935, 0.6998, 0.6879], ["B", 0.2021, 0.5452, 0.9486], ["O", 0.9468, 0.409, 0.7564], ["Nd", 0.095, 0.6463, 0.6418], ["O", 0.2221, 0.4639, 0.7308], ["Nd", 0.6723, 0.2073, 0.6404], ["N", 0.3212, 0.1318, 0.9584], ["N", 0.5523, 0.0121, 0.9621], ["O", 0.2035, 0.4787, 0.924], ["Nd", 0.4359, 0.6165, 0.7058], ["N", 0.4626, 0.2705, 0.7999], ["O", 0.3239, 0.6296, 0.9616], ["B", 0.9835, 0.3123, 0.6257], ["N", 0.6862, 0.8798, 0.9609], ["O", 0.6906, 0.0458, 0.7222], ["O", 0.9775, 0.1736, 0.9217], ["O", 0.4567, 0.4384, 0.9106], ["O", 0.2068, 0.2309, 0.8833], ["Nd", 0.3179, 0.4786, 0.8738], ["O", 0.0676, 0.5141, 0.9579], ["B", 0.3652, 0.2523, 0.7788], ["Nd", 0.221, 0.2246, 0.6381], ["Nd", 0.975, 0.7391, 0.9285], ["O", 0.1093, 0.8214, 0.7968], ["O", 0.8622, 0.955, 0.7725], ["O", 0.5568, 0.6826, 0.6649], ["Nd", 0.8591, 0.156, 0.7628], ["O", 0.9714, 0.3935, 0.6452], ["O", 0.327, 0.3552, 0.7722], ["Nd", 0.2255, 0.2533, 0.9307], ["O", 0.0568, 0.1525, 0.6742], ["O", 0.9371, 0.686, 0.763], ["Nd", 0.4647, 0.2269, 0.8476], ["O", 0.4354, 0.436, 0.6186], ["N", 0.3307, 0.1161, 0.6172], ["Nd", 0.6105, 0.5125, 0.6504], ["O", 0.4761, 0.9816, 0.8939], ["O", 0.1122, 0.3329, 0.6159], ["N", 0.6102, 0.335, 0.8936], ["O", 0.0526, 0.3877, 0.8696], ["O", 0.6828, 0.6328, 0.7735], ["O", 0.6537, 0.3587, 0.9621], ["B", 0.5329, 0.3877, 0.9016], ["Nd", 0.2344, 0.2484, 0.7276], ["B", 0.6213, 0.1161, 0.8119], ["O", 0.4858, 0.4455, 0.8517], ["B", 0.6935, 0.0447, 0.6938], ["O", 0.7649, 0.5549, 0.8205], ["Nd", 0.8667, 0.7964, 0.8046], ["B", 0.9455, 0.1597, 0.9499], ["Nd", 0.8561, 0.9091, 0.6489], ["Nd", 0.5215, 0.1501, 0.9343], ["B", 0.2521, 0.6106, 0.8307]]}, "definitions": "The barrier for holes is the channel's valence edge less the insulator's, and that for electrons is the insulator's conduction edge less the channel's. By our own rule, the glass's valence edge passes over one filled level for every 20 anions, which in oxides usually puts it 0.2 to 0.7 eV under the highest, and with nitrogen can put it further. Its conduction edge passes over up to as many empty levels that are spread over fewer than ten atoms.", "run_times": ["r²SCAN and HSE06 on the channel's crystal in our DFT code (4 atoms): 11 s on 16 vCPUs (Intel Xeon).", "melt, quench and vibrations of the glass with PET-MAD, 6 runs (106 atoms): 1,444 to 1,921 s each on 4 vCPUs (AMD EPYC).", "r²SCAN relaxation of the glass in our DFT code, 6 runs (106 atoms): 229 to 517 s each on 16 vCPUs (AMD EPYC, Intel Xeon).", "levels of the glass in our DFT code, once with HSE06 and twice with dielectric-dependent PBE0, 6 runs (106 atoms): 232 to 875 s each on 16 vCPUs (AMD EPYC, Intel Xeon).", "melt and quench of the insulator on the channel with PET-MAD, 10 runs (290 atoms): 1,197 to 2,632 s each on 16 vCPUs (AMD EPYC).", "r²SCAN relaxation of the stack in our DFT code, 10 runs (380 atoms): 529 to 1,975 s each on 16 vCPUs (AMD EPYC, Intel Xeon)."]}